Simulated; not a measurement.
{"formula": "Nb3V8Sb", "space_group": "P3m1", "property": "optical response and colour of a metal", "method": {"name": "r²SCAN", "program": "dft", "known_error": "In our tests on 21 metals, its reflectance near 633 nm missed the measured one by 4 percentage points in the median, but by 19 to 28 in copper, TiN and AuAl₂, and in an earlier test by 38 in VN."}, "notes": ["The spectrum is that of independent particles, without local fields or spin–orbit coupling. The free electrons' damping isn't calculated, but taken as 0.1 eV. The transitions between bands are smeared by 0.1 eV, and their lifetimes, which would smooth peaks and dips, are left out.", "A reflectance is a flat surface's at normal incidence, and the colour is that of its mirror reflection in daylight. They and ε are means over polarisations. The film is free-standing and has that mean ε, and the sunlight is AM1.5G. The sphere is far smaller than the wavelength, and a value for a range is a mean over photon energy.", "The lowest plasmon is taken as the first energy at which ε₁ rises through zero with an ε₂ under 2, or under 5 if that zero is sharp. The strongest peak of energy loss can lie far higher. Over 8 eV ε₁ often grazes zero, so the plasmon can be many eV wide, and another zero could have counted. Its energy hasn't been tested against measurement."], "values": {"unscreened_plasma_energy_of_free_electrons_eV": 2.42, "least_unscreened_plasma_energy_over_polarisations_eV": 1.44, "polarisation_of_plasmon_and_onset": "across c", "lowest_plasmon_eV": 19.66, "interband_onset_eV": null, "reflectance_percent": {"450 nm": 59, "550 nm": 60, "633 nm": 62, "650 nm": 62}, "permittivity_at_633_nm": {"ε1": -0.62, "ε2": 33}, "interband_ε2": {"0.5 eV": 103, "0.75 eV": 62, "1 eV": 55, "1.25 eV": 47, "1.5 eV": 38, "2 eV": 32, "3 eV": 22, "5 eV": 12}, "plasmonic_quality_−ε1/ε2_at_633_nm": 0.02, "colour_CIELAB": {"L*": 82, "a*": 0, "b*": 1, "C*": 1}, "sunlight_absorbed_by_an_opaque_piece_percent": 37, "daylight_through_a_10_nm_film_percent": 14, "width_of_hyperbolic_range_eV": 0.0, "absorption_of_a_small_sphere_in_water_um2_per_um3": {"400 to 700 nm": 9.9, "700 to 1350 nm": 3.4}, "mean_interband_ε2_from_800_to_2500_nm": 56}, "structure": {"cell": {"a": 5.04, "c": 8.249}, "sites": [["Nb", "1a", 0, 0, 0], ["Nb", "1a", 0, 0, 0.3712], ["Nb", "1b", "1/3", "2/3", 0.4926], ["V", "1c", "2/3", "1/3", 0.436], ["V", "1c", "2/3", "1/3", 0.9381], ["V", "3d", 0.4986, 0.5014, 0.1862], ["V", "3d", 0.8357, 0.1643, 0.6806], ["Sb", "1b", "1/3", "2/3", 0.8691]], "relaxed_in": "r²SCAN", "starting_structure": "a calculated one from the Alexandria database"}, "ground_state": {"method": "r²SCAN", "program": "dft", "energy_above_hull_meV_per_atom": 90, "magnetic_order": "none"}, "notes_on_the_results": {"notes": ["The free electrons' plasma energy is 2.42 eV (2.8 across c and 1.4 along c). The plasmon is given for light polarised across c, where the crystal conducts best. That polarisation's ε₁ first rises through zero at 0.84 eV, but with an ε₂ of 58 that is too damped to count as a plasmon. The lowest zero that is sharp, or has little loss, is the plasmon at 19.66 eV.", "For light polarised across c, the ε₂ of the transitions between bands is already over 1 at 0.3 eV, the lowest energy that is looked at, so no onset is given. A clear window, in which it stays under 1 just above the plasmon, is looked for only where the plasmon lies under 5 eV.", "At 633 nm, by axis, ε is −2.0 + 33i across c and 2.1 + 33i along c.", "The absorption of a small sphere of it in water has no strong, clear peak between 0.5 and 5 eV, but rises to 36 μm² per μm³ by 5 eV. The sphere's plasmon needs ε₁ near −3.5 and a small ε₂.", "From 1.88 eV to 2.22 eV, ε₁ is negative for one polarisation and positive for another, and that is the widest of several such stretches. But to count as hyperbolic it has to be larger in size than ε₂ in both, and no such range is 0.05 eV wide. Within that stretch it comes nearest at 2.01 eV, where ε is −2.2 + 31i across c and 2.3 + 32i along c."]}, "run_times": {"this_property": ["r²SCAN single point with independent-particle optics (12 atoms, 450 k-points, 192 bands, k·p interpolation between the k-points): 3.8 min on 4 vCPUs (Intel Xeon)."]}}